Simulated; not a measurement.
{"formula": "NiSbF", "space_group": "Pmmn", "property": "phonon spectrum", "method": {"name": "harmonic phonons by finite displacements in r²SCAN", "program": "Our DFT code for the forces and phonopy 4.13 for the interpolation, with our own scripts for the force constants and sums", "known_error": "In our tests of r²SCAN, 11 of 136 crystals with a measured structure had an imaginary mode, and in 7 crystals whose lowest mode was at 20i to 73i cm⁻¹, VASP's lay within 9 cm⁻¹ of it."}, "notes": ["The force constants are from frozen waves at 9 distinct wavevectors, on a superlattice that is at least 10 Å across. The softest waves were calculated again with more k-points.", "The electrons are smeared by 0.15 eV, which weakens any anomaly that comes from the Fermi surface.", "The zone's boundary is listed only where a wave doubles the cell.", "The k-points can move a metal's low modes far: in our tests a denser mesh raised one by half in one metal, and made a large imaginary one real in another.", "The spectrum is that of this magnetic state, and weak moments that the real metal lacks could hide an instability.", "The dispersion's lines are in the reciprocal axes of the conventional cell, and run from Γ up to the wave that doubles the primitive cell. A point with * is interpolated, which is least sure for the lowest branches, and can make a real mode imaginary.", "A negative frequency is an imaginary one.", "Wavevectors q are in the reciprocal axes of the conventional cell.", "The values leave out spin–orbit coupling.", "The remaining notes are on the crystal's structure and ground state.", "Without a U, r²SCAN can turn an insulating oxide or halide with moments into a metal."], "caution": "Some of these results are doubtful; see the notes after them.", "structure": {"origin_choice": 2, "cell": {"a": 3.136, "b": 4.179, "c": 6.724}, "sites": [["Ni", "2a", 0.25, 0.25, 0.2108], ["Sb", "2a", 0.25, 0.25, 0.8141], ["F", "2a", 0.25, 0.25, 0.4994]], "relaxed_in": "r²SCAN", "starting_structure": "a calculated one from the Open Quantum Materials Database"}, "values": {"has_imaginary_modes": true, "most_imaginary_frequency_cm-1": -38, "most_imaginary_at": "q = (1/2, 1/2, 0)", "highest_frequency_cm-1": 395, "optical_frequencies_at_gamma_cm-1": [56, 67, 98, 105, 110, 144, 152, 160, 172, 178, 228, 236, 308, 370, 375], "frequencies_at_zone_boundary_cm-1": {"q = (1/2, 1/2, 0)": [-38, -38, 81, 81, 89, 89, 130, 130, 166, 166, 185, 185, 190, 190, 286, 286, 374, 374], "q = (1/2, 1/2, 1/2)": [-33, -33, 84, 84, 105, 105, 132, 132, 166, 166, 184, 184, 197, 197, 286, 286, 378, 378], "q = (0, 0, 1/2)": [28, 38, 41, 56, 92, 97, 114, 127, 144, 150, 174, 178, 188, 205, 226, 307, 346, 395], "q = (0, 1/2, 0)": [67, 67, 91, 91, 127, 127, 131, 131, 168, 168, 178, 178, 198, 198, 241, 241, 373, 373], "q = (1/2, 0, 0)": [84, 84, 114, 114, 125, 125, 158, 158, 159, 159, 190, 190, 207, 207, 234, 234, 372, 372], "q = (0, 1/2, 1/2)": [91, 91, 105, 105, 128, 128, 129, 129, 163, 163, 175, 175, 197, 197, 240, 240, 373, 373], "q = (1/2, 0, 1/2)": [99, 99, 114, 114, 125, 125, 154, 154, 159, 159, 198, 198, 205, 205, 234, 234, 366, 366]}, "dispersion_cm-1": {"(ζ, 0, 0)": {"ζ = 0": [0, 0, 0, 56, 67, 98, 105, 110, 143, 152, 160, 172, 178, 228, 236, 308, 370, 375], "ζ = 1/8*": [28, 38, 53, 68, 86, 100, 117, 123, 139, 152, 166, 173, 178, 227, 232, 303, 369, 374], "ζ = 1/4*": [53, 73, 88, 92, 99, 106, 141, 146, 155, 156, 172, 175, 175, 223, 224, 288, 367, 372], "ζ = 3/8*": [72, 88, 105, 111, 113, 115, 153, 156, 166, 167, 177, 184, 196, 212, 216, 265, 369, 372], "ζ = 1/2": [84, 84, 114, 114, 125, 125, 158, 158, 159, 159, 190, 190, 207, 207, 234, 234, 372, 372]}, "(0, ζ, 0)": {"ζ = 0": [0, 0, 0, 56, 67, 98, 105, 110, 143, 152, 160, 172, 178, 228, 236, 308, 370, 375], "ζ = 1/8*": [17, 31, 47, 70, 71, 101, 105, 127, 142, 150, 163, 173, 178, 225, 233, 304, 371, 375], "ζ = 1/4*": [35, 58, 79, 84, 96, 97, 122, 137, 147, 161, 169, 176, 176, 215, 225, 291, 371, 375], "ζ = 3/8*": [51, 79, 81, 89, 120, 120, 130, 130, 156, 171, 171, 185, 198, 199, 217, 270, 372, 374], "ζ = 1/2": [67, 67, 91, 91, 127, 127, 131, 131, 168, 168, 178, 178, 198, 198, 241, 241, 373, 373]}, "(0, 0, ζ)": {"ζ = 0": [0, 0, 0, 56, 67, 98, 105, 110, 143, 152, 160, 172, 178, 228, 236, 308, 370, 375], "ζ = 1/8*": [8, 12, 37, 55, 66, 98, 108, 111, 144, 152, 163, 172, 178, 228, 232, 308, 366, 380], "ζ = 1/4*": [16, 24, 51, 63, 67, 98, 112, 116, 144, 151, 170, 173, 178, 223, 227, 308, 358, 386], "ζ = 3/8*": [24, 33, 45, 58, 86, 97, 113, 123, 144, 151, 173, 178, 181, 211, 226, 307, 349, 393], "ζ = 1/2": [28, 38, 41, 56, 92, 97, 114, 127, 144, 150, 174, 178, 188, 205, 226, 307, 346, 395]}}, "density_of_states": {"bin_width_cm-1": 20, "percent_of_modes": [0, 2, 3, 5, 11, 9, 10, 9, 13, 10, 5, 3, 1, 2, 3, 0, 0, 1, 9, 1], "percent_imaginary": 0.6}, "mean_frequency_cm-1": null, "zero_point_energy_meV_per_atom": null, "vibrational_entropy_J_per_K_mol_atoms": null, "isochoric_heat_capacity_J_per_K_mol_atoms": null}, "ground_state": {"method": "r²SCAN", "program": "our DFT code", "energy_above_hull_meV_per_atom": 410, "magnetic_order": "ferromagnetic", "kind_of_order_is_decided_in_this_method": false}, "notes_on_the_results": {"notes": ["There are imaginary modes at 2 of the 9 wavevectors that were calculated. The lowest calculated mode is 38i cm⁻¹ at q = (1/2, 1/2, 0). It has 54% of its kinetic energy on Ni and 40% on Sb. Ni moves furthest. So in r²SCAN the crystal would distort at 0 K, but that functional can invent such a mode in a magnetic metal. In our test it gave a stable ferromagnet (hcp Co) a mode of about 250i cm⁻¹ in two codes, where PBEsol has a real one at 266 cm⁻¹.", "The sums over the modes don't count as values, since they need every mode to be real. With every imaginary mode, which is 0.6% of all, taken as a real one of the same size, the sums over the zone give a mean frequency of 173 cm⁻¹, a zero-point energy of 32.2 meV per atom, and at 298 K an entropy of 34.0 and a heat capacity of 23.2 J/(K·mol of atoms). The lowest gap in the spectrum runs from 308 to 346 cm⁻¹.", "The forces are those of its calculated ferromagnetic order at 0 K.", "The remaining notes are on the crystal's structure and ground state.", "The crystal's relaxation began in space group Pmn2_1 with 6 atoms in the primitive cell, and ended within 0.03 Å of the higher symmetry of space group Pmmn.", "The magnetic order is undecided, since the lowest states are too close to rank with confidence. DFT often gives a metal weak moments that the real one lacks, so this one's may not be real."]}, "run_times": {"this_property": ["Our DFT code, r²SCAN single point (6 atoms, 960 k-points, spin-polarised): 54 s on 4 vCPUs (AMD EPYC).", "Our DFT code, r²SCAN single point, 46 runs (spin-polarised): from 33 s (6 atoms, 960 k-points) to 4.0 min (12 atoms, 1,280 k-points) on 16 vCPUs (AMD EPYC), summing to 89 min.", "phonopy, phonon spectrum and thermal properties from given force constants (6 atoms): 1 s on 4 vCPUs (AMD EPYC).", "phonopy, phonon density of states from given force constants (6 atoms): 1 s on 4 vCPUs (AMD EPYC).", "phonopy, phonon dispersion from given force constants (6 atoms): 2 s on 4 vCPUs (AMD EPYC).", "Together these used 24 vCPU-hours."]}}